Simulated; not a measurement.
{"formula": "Ca2Pd3CuSb4", "space_group": "P-4m2", "property": "orbital make-up of the electronic states", "method": {"name": "r²SCAN, with Löwdin's projections of the states", "program": "our DFT code", "known_error": "In our tests on 61 crystals, our DFT code and VASP agreed within 0.05 eV on a centre and 1 point on a share nine times in ten, but another choice of orbitals often changes a share by 10 to 60% of itself, and typically moves a centre by 0.1 eV, or by 0.3 for an early metal's d and 0.7 for a metal's p."}, "notes": ["Our DFT code projects the states on free atoms' orbitals, made orthogonal by Löwdin's method, and our own script averages over energy, so counts and shares are approximate.", "A shell's centre is the mean energy of the middle 80% of its filled states, over all its element's atoms, and its marks are the means around their 10% and 90% points. Its count includes its share of the bonds, so a formally empty shell has one too.", "Energies are from the Fermi level, and states are counted down to −12 eV, or −17 for Sb 5s and Sb 5p. A shell may have gaps between its marks, so its centre is a mean and needn't be a level. Weight in a distant band can pull a mark far out, and the centre too.", "Densities of states are of both spins, and are converged to about 5%, except beside narrow peaks and in dips. Those at the Fermi level are averaged over about 0.1 eV, so beside a steep edge they take in its tail.", "The rest of the states lies in shells that aren't named, such as most elements' outer s, or in no orbital, as between the atoms. Most metals' empty p shells aren't projected on, so their neighbours' counts and shares take in part of that weight.", "The empty d shell of Ca is projected on for the shares, and not for the counts.", "The d shell of Ca is wide enough to take in part of the neighbours' states, so its weight at the Fermi level can be too high.", "These states are calculated without spin–orbit coupling, which would split Sb 5p."], "structure": {"cell": {"a": 4.492, "c": 11.085}, "sites": [["Ca", "2g", 0, 0.5, 0.2326], ["Pd", "1a", 0, 0, 0], ["Pd", "2g", 0, 0.5, 0.6356], ["Cu", "1b", 0.5, 0.5, 0], ["Sb", "1c", 0.5, 0.5, 0.5], ["Sb", "1d", 0, 0, 0.5], ["Sb", "2g", 0, 0.5, 0.8705]], "relaxed_in": "r²SCAN", "starting_structure": "a calculated one from the Alexandria database"}, "values": {"filled_shells": {"Pd 4d": {"electrons_per_atom": 9.4, "centre_eV": -3.44, "lower_mark_eV": -5.0, "upper_mark_eV": -1.7}, "Cu 3d": {"electrons_per_atom": 9.8, "centre_eV": -3.03, "lower_mark_eV": -3.9, "upper_mark_eV": -2.1}, "Sb 5s": {"electrons_per_atom": 1.7, "centre_eV": -9.67, "lower_mark_eV": -11.5, "upper_mark_eV": -3.2}, "Sb 5p": {"electrons_per_atom": 3.8, "centre_eV": -3.41, "lower_mark_eV": -5.9, "upper_mark_eV": -0.7}}, "states_at_the_fermi_level_per_eV_per_atom": 0.35, "mean_states_per_eV_per_atom_in_ranges_from_the_fermi_level": {"−1.5 to 0 eV": 0.53, "−0.3 to 0 eV": 0.37, "0 to 0.3 eV": 0.35, "0 to 1.5 eV": 0.28}, "shares_at_the_fermi_level_percent": {"Sb 5p": 49, "Pd 4d": 21, "Ca 3d": 11, "Sb 5s": 5, "Cu 3d": 4, "the rest": 10}, "states_at_the_fermi_level_per_eV_per_atom_of_its_element": {"Ca 3d": 0.19, "Pd 4d": 0.25, "Cu 3d": 0.13, "Sb 5s": 0.044, "Sb 5p": 0.42}}, "ground_state": {"method": "r²SCAN", "program": "our DFT code", "energy_above_hull_meV_per_atom": 43, "magnetic_order": "none"}, "notes_on_the_results": {"notes": ["Within 1.5 eV of the Fermi level the density of states, per eV and atom and averaged over about 0.1 eV, is highest (0.68) at the lower end of that range. Within 1.5 eV of the Fermi level it is lowest (0.14) at the upper end of that range."]}, "run_times": {"this_property": ["Our DFT code, r²SCAN single point with density of states, 2 runs (10 atoms, 256 k-points, 1,350-point k-mesh for the density of states): 29 to 47 s each on 16 vCPUs (AMD EPYC).", "Of these, the runs added for the analysis of the shells (methods run: r²SCAN) used 7.7 vCPU-minutes.", "Of these, the runs added for the analysis of the Fermi level (methods run: r²SCAN) used 13 vCPU-minutes.", "A calculation may also rest on runs that weren't added for it."]}}